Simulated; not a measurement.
{"formula": "TmAcNpO6", "space_group": "P-31c", "property": "band gap", "method": {"name": "HSE06, without phonons or spin–orbit coupling", "program": "our DFT code", "known_error": "We have no test on such magnets, and in our tests on four magnetic dioxides of actinides HSE06 missed the measured gap by 0.3 eV on average."}, "notes": ["The least direct gap is taken within one spin.", "Real 4f levels can lie within the gap, and absorb light below it.", "Spin–orbit coupling, which is left out, splits a partly filled f shell, and may change this gap markedly.", "The remaining notes are on the crystal's structure and ground state.", "Tm is calculated as trivalent, with its 4f electrons held in the core, so their moment and levels are left out. Its PAW file is pslibrary's, regenerated with an added f projector that was set by agreement with VASP.", "Tm's empty 4f level may really lie below the conduction band, and narrow the gap.", "A partly filled 5f shell has several states in r²SCAN, and a calculation can end in one that is up to 0.1 eV per atom above the lowest, with another gap and another ranking of the magnetic orders.", "The ground state's moments on neptunium are the spins alone, without the orbital moments that spin–orbit coupling brings. The real moments on neptunium, and their order, may be quite different, or they may vanish.", "r²SCAN puts the filled 5f levels of neptunium too high and the empty ones too low, so the real gap may be much wider than r²SCAN's, as it was by 1.5 to 2 eV in our tests of three dioxides.", "The ground state's values with spin–orbit coupling are our DFT code's without it, plus the changes that VASP finds in r²SCAN, since our DFT code can't add it with our PAW files that hold 4f electrons in the core.", "r²SCAN can choose the wrong magnetic order, or give one to a crystal that really has none."], "caution": "The crystal's structure or ground state is in some doubt; see the notes after the results.", "values": {"band_gap_eV": 3.93, "gap_type": "indirect, but nearly direct", "valence_top_at": "Γ", "conduction_bottom_at": "M", "least_direct_gap_eV": 3.95, "least_direct_gap_at": "Γ", "band_gap_with_spin_orbit_eV": null}, "structure": {"cell": {"a": 5.734, "c": 10.34}, "sites": [["Tm", "2c", "1/3", "2/3", 0.25], ["Ac", "2b", 0, 0, 0], ["Np", "2d", "2/3", "1/3", 0.25], ["O", "12i", 0.0195, 0.3732, 0.6426]], "relaxed_in": "r²SCAN", "starting_structure": "a calculated one from the Alexandria database"}, "ground_state": {"method": "r²SCAN", "program": "our DFT code", "energy_above_hull_meV_per_atom": 0, "band_gap_eV": 2.18, "band_gap_with_spin_orbit_eV": 1.86, "magnetic_order_without_4f_moments": "ferromagnetic", "kind_of_order_is_decided_in_this_method": false}, "notes_on_the_results": {"notes": ["Both edges belong to the majority spin.", "HSE06 with spin–orbit coupling isn't set up here for magnets. The change that the coupling makes in VASP's r²SCAN would leave a gap of 3.61 eV, but what it does to this partly filled shell there needn't hold in HSE06.", "The remaining notes are on the crystal's structure and ground state.", "The magnetic order is undecided, since the lowest states are too close to rank with confidence.", "The ground state's band edges weren't searched for again with spin–orbit coupling, so its gap with that may be too wide."]}, "run_times": {"this_property": ["Our DFT code, HSE06 single point with band energies, 2 runs (18 atoms, 32 k-points, bands at 1 k-point, spin-polarised): 1.8 to 2.6 min each on 32 vCPUs.", "Our DFT code, PBEsol+U single point, 2 runs (18 atoms, 12 k-points, spin-polarised): 7 to 9 s each on 4 vCPUs (AMD EPYC).", "Our DFT code, PBEsol+U search for the lowest filling of the orbitals (18 atoms, 12 k-points, spin-polarised, light settings): 87 s on 4 vCPUs (AMD EPYC).", "Together these used 2.4 vCPU-hours."]}}